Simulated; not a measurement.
{"title": "Selective deposition: the packing of a layer of SiMe₂(NMe₂)₂ [bis(dimethylamino)dimethylsilane] on bare TiN(100)", "series": [{"series": "Selective deposition: a layer of SiMe₂(NMe₂)₂ [bis(dimethylamino)dimethylsilane] on each surface", "what_changes": "the surface"}, {"series": "Selective deposition: a layer of each inhibitor on bare TiN(100)", "what_changes": "the inhibitor"}], "layer": "a layer of SiC₄H₁₂N and C₂H₆N from SiMe₂(NMe₂)₂, held by Si–N and N–Ti bonds", "equation": "SiMe₂(NMe₂)₂ → SiC₄H₁₂N* + C₂H₆N*", "notation": "A star marks what is bound to the surface. The bonds to the face that are named or listed are only those of each molecule's largest fragment.", "method": {"slab": "The slab was cut from the bulk crystal, with 4 atomic layers. The lowest 2 are held at the bulk's places. Its pattern was then repeated in a wider cell. For this record DFT relaxed all but the 80 held atoms of the slab's 160 (Ti₈₀N₈₀), in a periodic cell of 13.36 by 13.36 Å at 90° (1.78 nm²) that is 25 Å high.", "dft": "Plane-wave PAW DFT, with a cutoff of 510 eV (around which the plane waves fade out), a 2×2 mesh of k-points shifted from Γ by 0.5 and 0.5 of a step, Gaussian smearing of 0.2 eV and a dipole correction. Each gas is one molecule in a box, at the same cutoff. Structures were converged on r²SCAN+rVV10's own forces, nearly always to 0.04 eV/Å, and to 0.1 unless a doubt says otherwise, by our optimiser, in which a learned potential only chooses the next point. Each energy is then a single point with a search for lower electronic states, magnetic ones included. The values in optB88-vdW, rev-vdW-DF2 and RPBE are such single points on r²SCAN+rVV10's structures, and not those methods' own minima or saddles. RPBE has no dispersion term, so can put a state that dispersion binds, as it does a large adsorbed molecule, far too high.", "form": "Its form is the product of a first reaction on the clean face: scission of its Si–NMe₂ bond. Our rule on r²SCAN+rVV10's rates picked it as the likeliest to last, of the forms that were calculated.", "search": "Molecules were added one at a time, from 261 starts in all, which the potential PET-MAD (PET-MAD-S 1.6, learned from r²SCAN without spin), with D3(BJ) added, relaxed and ranked. In that search each took the lowest site that was left, and the earlier ones kept theirs, though DFT may have preferred other sites at each coverage. The best were also annealed from 450 K with a second learned potential. At each listed coverage DFT took a few steps from the best few of each search, and relaxed the lowest. A lower packing may exist."}, "known_errors": ["This method's transition states missed our check against measurements: r²SCAN+rVV10 put 18 of 19, mostly of small molecules on silicon and metals, lower against the gas than experiments do, and was off by 0.38 eV on average (76% of their mean size, or 3.7 decades in a rate at 250 °C), and rev-vdW-DF2 by 0.30 eV (59%). A second check judged r²SCAN+rVV10's mean errors by pass marks that we fixed beforehand. Its measurements are mostly of small molecules, and its desorptions mostly of weakly bound ones, near 200 K. The 55 free-energy barriers to desorption from metals were 22% off, mostly too high, which passes, but is no better than guessing one value for all (rev-vdW-DF2 was 30% off, mostly too low, and misses). Without Au and Ag r²SCAN+rVV10's error is 32%, which would miss. The 31 on bare oxides and graphite were 18% off, which passes (rev-vdW-DF2 was 29% off, and misses). The 20 prefactors of desorption were 1.5 decades off, mostly too high, which only just passes, but is no better than guessing one value for all. The 16 free-energy barriers to a first reaction on metals were 26% off, mostly too low, which misses (rev-vdW-DF2 was 26% off, mostly too low, and misses). The 14 free-energy barriers to a layer's decomposition on metals were 51% off, mostly too high, which misses, and is no better than guessing one value for all (rev-vdW-DF2 was 50% off, and misses). The worst was four times too high, in a perfect layer that left its fragments no free site, and 3 more layers gave no value. The 10 chances that a precursor reacts at a collision were 4.2 decades off, too high in 8, which misses, and is no better than guessing one value for all (rev-vdW-DF2 was 4.0 decades off, too high in 8, and misses). About half of those references are our estimates from the dose that saturates a face, whereas the calculation is for its best site. The 12 chances that H₂ or CH₄ reacts at a collision with a metal were 1.6 decades off, too high in 12, which passes (rev-vdW-DF2 was 1.0 decades off, too high in 10, and passes). The 43 full layers' densities were 27% off, which misses. On metals the outcome was right for 42 of 43 molecules that react on heating, and 18 of 27 that leave whole, which misses. Another 5 of its slowest cases hadn't ended. No rate was checked for a precursor of Mo, Ru or Hf, on a native oxide, or for any precursor on a layer.", "Of 30 random early layers that were searched again, twice as hard and from another seed, 28 (nine on conductors) were compared in r²SCAN+rVV10, as the other two had since been given another form. The full layer's count changed in 10 (36%), by one molecule in seven and by two in three, so its density is rough. At the same coverage the mean energy of adding moved by 0.05 eV on average (4% of its mean size), either way. The first molecule's moved by over 0.1 eV in five, and by 0.69 eV (32%) at most.", "Every molecule takes one form, that of the first on the clean face, and counts only if it lies about as close to the face as that. Later reactions, such as further bonds to the face or cross-links, are left out, as are the barriers to adding each molecule. The cell holds a whole number of molecules, so the density comes in steps of 0.56 per nm². A real layer has disorder and gaps that so small a cell can't show.", "Energies are electronic ones, extrapolated to no smearing, with no zero-point, thermal or entropy terms and no spin–orbit coupling. They hold for this slab and coverage, and the slab's size wasn't varied for this case.", "These are calculated steps on ideal slabs, and no forecast of whether or where a film grows, even where the methods agree. A rule that we built on such steps called 22 of 50 published cases of selective deposition rightly (44%), where always saying “no selectivity” gets 25."], "coverages": {"about": "An energy of adding is the equation's, for each molecule that was added since the row before, and is negative where that is favourable. Heights are those of each molecule's top atom above the clean face's four highest heavy atoms. The hidden share and the widest opening (a circle's diameter) are of the molecules' van der Waals spheres, seen from straight above. The spacing is the mean distance to the nearest molecule's foot. Charges are Bader's, for each molecule's largest fragment. All but the energies are r²SCAN+rVV10's.", "in_order": [{"molecules": 0, "per_nm2": 0.0, "dipole_e_Å": -0.25, "work_function_eV": 2.81}, {"molecules": 1, "per_nm2": 0.6, "energy_of_adding_eV": {"r²SCAN+rVV10": -1.53, "rev-vdW-DF2": -1.19, "optB88-vdW": -1.41, "RPBE": 1.01}, "bonds_to_the_face": {"Si–N": {"for_each_molecule": 1.0, "mean_Å": 1.73}, "N–Ti": {"for_each_molecule": 1.0, "mean_Å": 2.34}}, "heights_Å": [4.0], "spacing_Å": 13.4, "hidden_share": 0.36, "widest_opening_Å": 9.0, "charge_e": 0.75, "dipole_e_Å": -0.01, "work_function_eV": 2.55}, {"molecules": 2, "per_nm2": 1.1, "is": "the full layer", "bonds_to_the_face": {"Si–N": {"for_each_molecule": 1.0, "mean_Å": 1.73}, "N–Ti": {"for_each_molecule": 1.0, "mean_Å": 2.36}}, "heights_Å": [4.0, 4.0], "spacing_Å": 8.0, "hidden_share": 0.72, "widest_opening_Å": 2.9, "charge_e": 0.75, "dipole_e_Å": 0.15, "work_function_eV": 2.37}, {"molecules": 3, "per_nm2": 1.7, "is": "one more than the full layer", "bonds_to_the_face": {"Si–N": {"for_each_molecule": 1.0, "mean_Å": 1.73}, "N–Ti": {"for_each_molecule": 1.0, "mean_Å": 2.31}}, "heights_Å": [4.1, 4.5, 4.7], "spacing_Å": 5.8, "hidden_share": 0.95, "widest_opening_Å": 1.3, "charge_e": 0.74, "dipole_e_Å": 0.14, "work_function_eV": 2.37}]}, "full_layer": {"criterion": "By our own criterion the layer is full once further molecules would each gain over 0.5 eV less than the first, on average. That is the least limit that we use.", "molecules": 2, "per_nm2": 1.1, "count_by_each_method_among_the_listed_coverages": {"r²SCAN+rVV10": 2, "rev-vdW-DF2": 2, "optB88-vdW": 2, "RPBE": 2}}, "values": [{"quantity": "the energy of adding the first molecule", "eV": {"r²SCAN+rVV10": -1.53, "rev-vdW-DF2": -1.19, "optB88-vdW": -1.41, "RPBE": 1.01}, "agreement": "The slab's 3 methods with dispersion agree on the sign, and span 0.34 eV, or 22% of r²SCAN+rVV10's value. RPBE, without dispersion, has the opposite sign to r²SCAN+rVV10."}, {"quantity": "the mean energy of adding a molecule, up to the full layer", "eV": {"r²SCAN+rVV10": -1.56, "rev-vdW-DF2": -1.23, "optB88-vdW": -1.48, "RPBE": 1.01}, "agreement": "The slab's 3 methods with dispersion agree on the sign, and span 0.33 eV, or 21% of r²SCAN+rVV10's value. RPBE, without dispersion, has the opposite sign to r²SCAN+rVV10."}], "notes": ["On a 3×3 mesh of k-points, r²SCAN+rVV10 moves the first molecule's energy by -0.02 eV (1%).", "On a 3×3 mesh of k-points, r²SCAN+rVV10 moves the full layer's mean energy by -0.03 eV (2%)."], "structure": {"about": "The full layer as r²SCAN+rVV10 relaxed it, in Å, without the hydrogens on carbon. The vacuum lies along +z.", "cell_in_the_plane": [[13.36, 0.0], [0.0, 13.36]], "molecules": ["Si 4.90 0.56 14.38; C 4.65 2.21 15.25; C 3.79 -0.71 15.18; C 7.52 1.02 15.27; N 6.61 0.06 14.65; C 6.84 -1.26 15.26; C 6.35 8.76 15.32; N 5.22 9.17 14.52; C 4.01 8.68 15.13", "Si 11.36 7.10 14.40; C 13.08 7.14 15.16; C 10.31 8.33 15.34; C 11.55 4.45 15.31; N 10.69 5.46 14.67; C 9.36 5.36 15.29; C -0.64 0.96 15.28; N 0.01 -0.07 14.52; C 0.13 -1.29 15.27"], "atoms_of_the_face_that_they_are_bonded_to": "Ti 0.00 -0.03 12.53; Ti 6.80 -0.02 12.31; Ti 5.36 9.33 12.52; Ti 10.64 5.23 12.32; N 4.66 0.68 12.67; N 11.36 7.38 12.70"}, "run_times": ["search for a layer's packing with the learned potential PET-MAD and D3(BJ), 3 runs (187 to 241 atoms): 406 to 1,223 s each on 32 vCPUs (AMD EPYC).", "r²SCAN+rVV10 relaxation, with the learned potential PET-MAD choosing the steps, 3 runs (160 to 187 atoms): 111 to 523 s each on 16 vCPUs (AMD EPYC, Intel Xeon).", "r²SCAN+rVV10 single point, with a search for lower electronic states, 6 runs (160 to 241 atoms): 962 to 1,588 s each on 16 vCPUs (AMD EPYC, Intel Xeon).", "anneals by molecular dynamics, and relaxations with a learned potential, and not DFT, 3 runs (187 to 241 atoms): 188 to 213 s each on one shared H100.", "r²SCAN+rVV10 start of a relaxation, with the learned potential PET-MAD choosing the steps, 15 runs (187 to 241 atoms): 153 to 595 s each on 16 vCPUs (AMD EPYC).", "r²SCAN+rVV10 relaxation of a molecule in the DFT code, with the learned potential PET-MAD choosing the steps (27 atoms): 38 s on 8 vCPUs (AMD EPYC).", "r²SCAN+rVV10 single point of a molecule in the DFT code, with a search for lower electronic states (27 atoms): 45 s on 8 vCPUs (AMD EPYC).", "search for a layer's weakest molecule with the learned potential PET-MAD and D3(BJ) (214 atoms): 58 s on 16 vCPUs (AMD EPYC).", "rev-vdW-DF2 single point, with a search for lower electronic states, 4 runs (160 to 241 atoms): 512 to 637 s each on 16 vCPUs (AMD EPYC).", "optB88-vdW single point, with a search for lower electronic states, 4 runs (160 to 241 atoms): 499 to 657 s each on 16 vCPUs (AMD EPYC, Intel Xeon).", "RPBE single point, with a search for lower electronic states, 4 runs (160 to 241 atoms): 517 to 1,209 s each on 16 vCPUs (AMD EPYC, Intel Xeon).", "rev-vdW-DF2 single point of a molecule in the DFT code, with a search for lower electronic states (27 atoms): 41 s on 8 vCPUs (AMD EPYC).", "optB88-vdW single point of a molecule in the DFT code, with a search for lower electronic states (27 atoms): 44 s on 8 vCPUs (AMD EPYC).", "RPBE single point of a molecule in the DFT code, with a search for lower electronic states (27 atoms): 24 s on 8 vCPUs (AMD EPYC).", "r²SCAN+rVV10 single point, with a search for lower electronic states, 3 runs (160 to 214 atoms): 708 to 1,057 s each on 32 vCPUs (AMD EPYC)."]}